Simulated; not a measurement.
{"formula": "Y2Ru3Pd", "space_group": "R-3m", "property": "relaxed structure and formation energy", "method": {"name": "r²SCAN", "program": "dft", "known_error": "On alloys and other crystals with few anions or none in our tests, it missed measured formation enthalpies by 0.05 eV per atom and volumes by 1.5% on average. Its competing phases and elements may have used any of our builds. Put on one zero, their energies agreed within 0.13 meV per atom in nine of ten, but about one magnetic run in fifty ended in another state."}, "notes": ["A learned potential took the relaxation's first steps, and DFT finished it. No distortion of lower symmetry was looked for, except any that an order of spins or orbitals brings, so the crystal may be unstable against one.", "The hull is built from a list of measured and predicted phases of these elements, in the same method. Most of those were relaxed by a learned potential and then loosely by DFT, which in a few left the potential's cell as it was.", "In our tests the cohesive energies of 22 transition metals missed by 0.4 eV per atom on average, and a compound carries its elements' errors in proportion.", "The states at the Fermi level are averaged over about 0.1 eV.", "The formation energy is relative to hcp Y (ferromagnetic in r²SCAN, unlike the real metal; the moments lower that metal by about 40 meV per Y atom), hcp Ru and fcc Pd (ferromagnetic in r²SCAN, unlike the real metal; the moments lower that metal by about 10 meV per Pd atom).", "Our list of phases has no other structure of this formula, so none was compared."], "values": {"formation_energy_eV_per_atom": -0.428, "energy_above_hull_meV_per_atom": 41, "cohesive_energy_eV_per_atom": 5.63, "band_gap_eV": 0.0, "states_at_fermi_level_per_eV_per_atom": 0.48, "unenhanced_sommerfeld_coefficient_mJ_per_K2_per_mol_of_atoms": 1.12, "density_g_per_cm3": 9.1, "volume_Å3_per_atom": 17.86, "magnetic_order": "none", "dimensions_of_bonding": 3, "is_polar": false, "nearest_neighbours_Å": {"Ru–Ru": 2.61, "Ru–Pd": 2.73, "Y–Ru": 3.08}, "neighbours": {"Y": "9 Ru (6 at 3.08 and 3 at 3.28 Å), 3 Pd at 3.08 Å and 4 Y (1 at 3.26 and 3 at 3.28 Å)", "Ru": "4 Ru at 2.61 Å, 2 Pd at 2.73 Å and 6 Y (4 at 3.08 and 2 at 3.28 Å) [icosahedron]", "Pd": "6 Ru at 2.73 Å and 6 Y at 3.08 Å [icosahedron]"}, "lowest_mixture_of_other_formulas": [{"formula": "YRu2", "space_group": "P6_3/mmc", "share_of_atoms": 0.625, "formation_energy_eV_per_atom": -0.314, "structure_is_from": "the Materials Project"}, {"formula": "Y3Pd4", "space_group": "R-3", "share_of_atoms": 0.292, "formation_energy_eV_per_atom": -0.933, "structure_is_from": "the Materials Project"}, {"formula": "Ru", "share_of_atoms": 0.083}], "energy_above_that_mixture_meV_per_atom": 41}, "structure": {"cell": {"a": 5.218, "c": 13.629}, "sites": [["Y", "6c", 0, 0, 0.3805], ["Ru", "9d", 0.5, 0, 0.5], ["Pd", "3a", 0, 0, 0]], "relaxed_in": "r²SCAN", "before_relaxation": {"source": "a guess, made by putting other elements into another crystal's structure, and relaxing or resizing it with learned potentials", "space_group": "R-3m", "cell": {"a": 5.225, "c": 13.617}, "sites": [["Y", "6c", 0, 0, 0.3775], ["Ru", "9d", 0.5, 0, 0.5], ["Pd", "3a", 0, 0, 0]]}}, "notes_on_the_results": {"notes": ["The relaxed crystal is itself among the listed phases, one built by analogy with a form of Y₂NiRu₃.", "No lower state came from starting with parallel or opposed spins."]}, "run_times": {"relaxation_and_ground_state": ["The learned potential PET-MAD, first guess at the structure, which DFT may not use (6 atoms): 12 s on 4 vCPUs (AMD EPYC).", "r²SCAN single point, 10 runs: from 7 s (6 atoms, 7×7×7 k-mesh, light settings) to 26 s (12 atoms, 200 k-points, spin-polarised, light settings) on 4 vCPUs (AMD EPYC), summing to 2.1 min.", "r²SCAN single point, 3 runs (12 atoms, spin-polarised, light settings): from 15 s (200 k-points) to 25 s (216 k-points) on 16 vCPUs (AMD EPYC), summing to 60 s.", "r²SCAN relaxation (6 atoms, 7×7×7 k-mesh, 5 steps): 14 s on 4 vCPUs (AMD EPYC).", "r²SCAN single point with band energies (6 atoms, 432 k-points, bands at 209 k-points): 16 s on 4 vCPUs (AMD EPYC).", "Together these used 27 vCPU-minutes."]}}